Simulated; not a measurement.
{"formula": "Sc5Rh2PdIn2", "space_group": "P4/mbm", "property": "Bader charges", "method": {"name": "r²SCAN, with Bader's analysis of the density", "program": "our DFT code", "known_error": "In our tests on over 100 crystals, our DFT code's and VASP's mean charges of an element differed by 0.01 e in the median, and by about 0.3 e at most, in perchlorates, where our DFT code's match a calculation with all the electrons."}, "notes": ["A Bader charge is not an oxidation state: in a salt it's usually smaller, and in an alloy it also counts how the atoms share the space.", "Our own script averages the atoms' charges, and gives any maximum of the density on a bond between two like atoms of a non-metal or metalloid to those atoms.", "Electrons between the atoms, as in an electride, count as an atom's unless the density has a maximum there."], "values": {"mean_charges_e": {"Sc": 1.48, "Rh": -1.91, "Pd": -2.02, "In": -0.78}, "mean_basin_volumes_Å3": {"Sc": 12.0, "Rh": 25.7, "Pd": 30.2, "In": 30.2}}, "structure": {"cell": {"a": 10.978, "c": 3.351}, "sites": [["Sc", "2c", 0, 0.5, 0.5], ["Sc", "8j", 0.0721, 0.1973, 0.5], ["Rh", "4g", 0.3662, 0.8662, 0], ["Pd", "2a", 0, 0, 0], ["In", "4g", 0.1722, 0.6722, 0]], "relaxed_in": "r²SCAN", "starting_structure": "a calculated one from the Alexandria database"}, "ground_state": {"method": "r²SCAN", "program": "our DFT code", "energy_above_hull_meV_per_atom": 111, "magnetic_order": "none"}, "run_times": {"this_property": ["Our DFT code, r²SCAN single point with Bader charges (20 atoms, 256 k-points): 28 s on 16 vCPUs (Intel Xeon)."]}}